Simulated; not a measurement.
{"film": "amorphous In–Ga–Zn oxide (In:Ga:Zn = 1:4:1)", "defect": "one H in an oxygen vacancy", "method": "Plane-wave PAW DFT in VASP 6.6.1, with the potentials In_d, Ga_d_GW, Zn, O and H, at 450 eV, in a periodic amorphous cell of about 72 metal atoms, made self-consistent at the one k-point (¼, ¼, ¼). Each run begins with a rough one in PBEsol, which in a charged cell gives a BRMIX warning, as it starts from neutral atoms. Every run is a single point at a structure that r²SCAN relaxed in our DFT code, in a cell that a learned potential had quenched. A defect's structure is a minimum from a search about one site. It needn't be the lowest there, nor its charge the stable one. The cell has one defect for about 100 O, and a uniform background cancels any charge. Its O are matched to the perfect film's by the least movement, which also names any vacant site, and a distance from the defect is from the nearest of that site and its H. r²SCAN and LAK are meta-GGAs, and HSE06 is a screened hybrid. A shift is a core electron's binding energy, as XPS sees it, less its element's mean in the perfect cell. An initial-state shift has no hole, and is that of the depth of r²SCAN's 1s level, for the metals too. A shift with the hole comes from the cost in total energy of taking an electron from one atom's O 1s, In 3d, Ga 2p or Zn 2p shell and out of the cell, while the valence electrons relax, without spin, and the atoms and the other core electrons are held. That cost less the 1s level's depth is set against its mean over eight O, or two atoms of that metal, drawn at random from the perfect cell, and the difference is added to the initial-state shift. A defect's cell is aligned with the perfect one on the levels of the half of the atoms that lie furthest from the defect. The atoms described are any hydroxyl's O, the nearest metal to any H on metal and, where electrons are trapped, the nearby metal or pair of metals whose spheres gain most s electrons in r²SCAN. Beside an H, those must also match the metals that hold the electrons in our DFT code. If that leaves no O or no metal, the most changed one is added, which is that within 4 Å whose 1s level the defect moves most, up or down. In, Ga and Zn count as bonded to O within 2.65, 2.35 and 2.5 Å, and to H within 2.45, 2.2 and 2.25, and H to O within 1.3.", "film's_making": "The film is modelled by 8 cubic, periodic and stoichiometric cells of 174 atoms, with no surface and no hydrogen of their own. A learned potential cooled each from a melt, at 10 K/ps from 1,900 to 700 K, at no pressure. r²SCAN relaxed the cells to zero pressure, though a cube keeps a shear stress of about 1 GPa, and aged them: it put a vacancy (neutral, and +2) or a proton at each O, or a hydride beside each metal atom, relaxed, undid that and relaxed again, and kept any form that was over 0.04 eV lower with no O–O or metal–metal bond. A wider search can still find lower ones. A sputtered or ALD film isn't made so, and its structure may differ.", "known_errors": "An initial-state shift can have the wrong sign beside a defect: in our first 450 or so defects, r²SCAN's hole added 0.4 to 1.0 eV at a hydroxyl, and took 0.3 to 1.0 eV from a metal with trapped electrons, 0.2 ± 0.1 from a hydride's metal and 0.1 ± 0.2 from an O beside a vacancy. Beside a charged defect that was alone, with no free carriers, the shifts would be roughly 0.2 eV higher for each positive charge and lower for each negative one, which can be 100% of them, and that isn't added. The few drawn atoms leave the zero of the shifts with a hole unsure by about 0.04 eV, or 8% of a shift of 0.5 eV. In five defects' cells, a cutoff of 600 eV or four k-points moved r²SCAN's shifts by at most 0.01 eV, or 2% of their mean size. Between gases, such shifts were within about 5% of those of PySCF with all electrons, though each metal had only two or three gases. No larger cell was tried, and no second code has repeated a film.", "lab_check": "Against hydroxyls' measured O 1s shifts in eight crystalline hydroxides and oxyhydroxides, r²SCAN's were 14% (0.16 eV) off on average, mostly too small, which passes our bar of 25%. LAK's and HSE06's were 12% off. In amorphous InGaZnO₄, ZnGa₂O₄ and ZnAl₂O₄, seven separations of O 1s from a metal's line, less the same in that metal's own oxide, were 92% (0.23 eV) off in r²SCAN, which misses that bar, though the sources themselves scatter by 0.1 to 0.3 eV. The shifts of metal–metal bonds in GaSe and InSe had the right sign and were 33% too small, but are too few for a test. No shift at a vacancy or a hydride was checked.", "series": "XPS shifts: single H atoms in oxygen vacancies in amorphous In–Ga–Zn oxide (In:Ga:Zn = 1:4:1)", "cell": {"name": "cell 7, site 161", "atoms_with_no_defect": "In12 Ga48 Zn12 O102", "side_Å": 12.89, "film's_density_g/cm³": 5.53}, "charge": "+1", "hydrogen_is": "H on metal", "metals_about_the_vacant_site_in_the_perfect_film": "InGaZn2", "atoms_within_4_Å_of_the_defect_or_described_below,_by_their_numbers_in_this_cell,_xyz_in_Å": "the vacant site: -0.18 -0.47 0.36; H 173: 0.00 0.00 0.00; Zn 62: 0.50 1.06 1.24; Zn 71: -1.66 0.57 -0.33; O 152: 0.65 -2.13 1.36; In 10: 1.22 -1.87 -0.62; O 102: -2.37 -0.67 1.06; Ga 35: -1.07 -1.99 2.07; O 141: -0.52 2.56 0.37; O 94: -1.64 -0.33 -2.09; O 110: 1.14 1.54 -1.98; O 101: 2.28 1.73 0.72; O 124: 0.46 0.61 3.09; Ga 20: 2.69 1.13 -1.03; O 85: 2.97 -0.64 -0.68; Ga 53: 0.23 2.99 -1.29; In 3: -0.07 0.25 -3.27; O 139: 1.22 -1.40 -2.72; O 162: -0.25 -3.17 -1.54; O 119: -2.17 -3.21 0.81; O 136: -1.80 -0.98 3.47; O 90: -3.02 1.77 -0.95; Ga 23: -3.51 -1.92 0.27; O 93: 2.92 -0.81 2.28; Ga 33: -3.21 0.15 2.64; Ga 50: 2.68 -2.64 1.83; Ga 43: -1.22 -4.24 -0.43", "atoms": [{"line": "O 1s of atom 119", "is": "the most changed O within 4 Å", "neighbours_(and_how_many_O_each_metal_has)": "Ga at 1.87 Å (4 O), Ga at 1.94 Å (4 O), Ga at 2.07 Å (5 O), In at 2.43 Å (6 O)", "from_the_defect_Å": 3.42, "in_the_perfect_film": "Ga at 1.82 Å (4 O), Ga at 1.84 Å (4 O), Ga at 2.01 Å (6 O)", "moved_from_there_Å": 0.64, "initial-state_shift_in_r²SCAN_eV": 0.95, "of_which_the_change_from_the_perfect_film_eV": 0.78, "shift_with_the_hole_eV": {"r²SCAN": 0.87, "LAK": 0.89, "HSE06": 0.9}}, {"line": "Zn 2p of atom 62", "is": "the nearest metal to an H on metal", "neighbours": "O at 1.91, 1.97 and 2.01 Å; H at 1.71 Å; nearest metal Zn at 2.71 Å", "from_the_defect_Å": 1.71, "in_the_perfect_film": "O at 1.88, 1.96, 1.96 and 1.97 Å; nearest metal Zn at 2.86 Å", "moved_from_there_Å": 0.12, "initial-state_shift_in_r²SCAN_eV": 0.93, "of_which_the_change_from_the_perfect_film_eV": 0.95, "shift_with_the_hole_eV": {"r²SCAN": 0.56, "LAK": 0.54, "HSE06": 0.56}}], "other_atoms_within_4_Å": {"columns": "the atom (and its neighbours), its distance from the defect in Å, its initial-state shift in r²SCAN, and the change in that from the perfect film, in eV", "rows": ["Zn 71 (4 O and 1 H, was 5 O) 1.79 0.78 0.49", "O 152 (InGa2, was InGa3) 2.12 -0.01 0.07", "In 10 (5 O and 1 H, was 6 O) 2.21 0.28 0.14", "O 102 (Ga3Zn) 2.31 0.79 0.39", "Ga 35 (5 O, was 6 O) 2.46 0.39 0.05", "O 141 (Ga2Zn2) 2.64 0.51 0.09", "O 94 (InGaZn) 2.68 0.09 0.06", "O 110 (InGa2) 2.76 0.64 0.06", "O 101 (Ga2Zn) 2.95 0.21 0.12", "O 124 (Ga2Zn2) 3.01 0.04 0.29", "Ga 20 (4 O) 3.09 0.06 0.09", "O 85 (InGaZn) 3.11 -0.15 0.19", "Ga 53 (4 O) 3.26 0.14 0.06", "In 3 (6 O) 3.28 0.40 0.10", "O 139 (In2Ga2) 3.29 0.68 0.28", "O 162 (InGa2) 3.31 0.40 0.28", "O 136 (Ga3, was Ga3Zn) 3.55 -0.20 -0.54", "O 90 (InGaZn) 3.63 -0.33 0.05", "Ga 23 (4 O) 3.63 0.35 0.40", "O 93 (Ga3) 3.67 0.39 0.05", "Ga 33 (5 O) 3.85 -0.06 0.07", "Ga 50 (5 O) 3.88 0.27 0.14", "Ga 43 (4 O) 4.00 0.55 0.40"]}, "initial-state_shifts_in_r²SCAN_of_the_cell's_101_O": {"mean_change_from_the_perfect_film_of_the_14_within_4_Å_eV": 0.15, "greatest_eV": {"here": 1.32, "at_the_same_sites_in_the_perfect_film": 1.22}, "number_over_+0.8_eV": {"here": 5, "at_the_same_sites_in_the_perfect_film": 3}}, "rough_addition_to_the_shifts_beside_the_defect_if_it_were_alone,_with_no_background_or_free_carriers,_as_a_point_charge_in_the_film's_calculated_static_permittivity_eV": 0.22, "mean_seconds_for_one_hole_on_16_vCPUs,_with_the_last_two_starting_from_r²SCAN's_orbitals": {"the start in PBEsol": 278, "r²SCAN": 446, "LAK": 377, "HSE06": 2640}, "run_times": ["r²SCAN ground state, with core levels and field gradients, in VASP, 2 runs (174 atoms): 649 to 881 s each on 16 vCPUs (AMD EPYC, Intel Xeon).", "single points with a core hole in r²SCAN, then LAK, then HSE06, in VASP, 2 runs (174 atoms): 3,331 to 4,155 s each on 16 vCPUs (AMD EPYC, Intel Xeon).", "LAK ground state, with core levels and field gradients, in VASP (174 atoms): 877 s on 16 vCPUs (Intel Xeon).", "HSE06 ground state, with core levels and field gradients, in VASP (174 atoms): 3,401 s on 16 vCPUs (Intel Xeon)."]}